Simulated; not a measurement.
{"formula": "Ti4Al5", "space_group": "I4/mmm", "property": "electric field gradients and quadrupole couplings", "method": {"name": "r²SCAN", "program": "dft", "known_error": "In our tests on 74 crystals, none a known magnet or with a U, 83 quadrupole couplings lay typically 10% from the measured ones, but small ones can be far off, and in four salts with nearly degenerate d orbitals Fe's Mössbauer splittings were mostly 1.6 to 3 times too large."}, "notes": ["The gradients are for atoms at rest. Vzz is the tensor's principal value of largest size. A coupling is the size of eQVzz/h, for the isotope's tabulated quadrupole moment Q (Stone, IAEA, INDC(NDS)-0833, 2021). A site's number counts its element's sites in the structure's order."], "caution": "Some of these results are doubtful; see the notes after them.", "values": {"sites": {"Ti": {"Vzz_1e21_V_per_m2": 0.29, "asymmetry": 0.44, "isotope": "49Ti", "quadrupole_coupling_size_MHz": 1.74, "highest_NQR_line_MHz": 0.365}, "Al1": {"Vzz_1e21_V_per_m2": 1.83, "asymmetry": 0.0, "Vzz_axis": "along c", "isotope": "27Al", "quadrupole_coupling_size_MHz": 6.48, "highest_NQR_line_MHz": 1.94}, "Al2": {"Vzz_1e21_V_per_m2": 1.71, "asymmetry": 0.76, "Vzz_axis": "at right angles to c", "isotope": "27Al", "quadrupole_coupling_size_MHz": 6.08, "highest_NQR_line_MHz": 1.67}}}, "structure": {"cell": {"a": 8.681, "c": 3.832}, "sites": [["Ti", "8i", 0.3213, 0, 0], ["Al", "2a", 0, 0, 0], ["Al", "8h", 0.3303, 0.3303, 0]], "relaxed_in": "r²SCAN", "starting_structure": "a calculated one from the Alexandria database"}, "ground_state": {"method": "r²SCAN", "program": "dft", "energy_above_hull_meV_per_atom": 64, "magnetic_order": "antiferromagnetic", "kind_of_order_is_decided_in_this_method": false}, "notes_on_the_results": {"notes": ["By Löwdin's projections, Al1's p orbital along the axis of Vzz holds 0.67 electrons, and the two across it 0.83 each on average; Al2's p orbital along the axis of Vzz holds 0.71 electrons, and the two across it 0.84 each on average. These counts move charge from anions to cations, so they compare only between sites with like neighbours, and to about 0.03 electron. In our tests an imbalance of under 0.2 electron followed the gradient poorly.", "At Ti, a coarser mesh of k-points may change the gradient by up to a quarter, or by 0.04 × 10²¹ V/m² where it is small.", "The gradients are those of the magnetic state, whose order, uneven filling of the orbitals or slight distortion can give a site a gradient or an asymmetry that the structure's symmetry forbids. Where it makes a site's atoms differ, the largest is given. Vzz runs from +0.22 to +0.29 at Ti. An NQR line leaves out the hyperfine field of that order, which would split it.", "The remaining notes are on the crystal's structure and ground state.", "The magnetic order is undecided, since the lowest states are too close to rank with confidence. DFT often gives a metal weak moments that the real one lacks, so this one's may not be real."]}, "run_times": {"this_property": ["r²SCAN single point with electric field gradients, 2 runs (18 atoms, spin-polarised): 37 s (324 k-points) and 90 s (700 k-points) on 16 vCPUs (AMD EPYC).", "r²SCAN single point (18 atoms, 324 k-points, spin-polarised): 50 s on 16 vCPUs (AMD EPYC).", "Together these used 47 vCPU-minutes."]}}